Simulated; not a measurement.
{"formula": "CaAlH5", "space_group": "P2_1/c", "property": "Seebeck coefficient against doping and temperature", "of": {"carriers": "holes"}, "method": {"name": "Boltzmann equation at a constant relaxation time, on r²SCAN's bands with spin–orbit coupling", "program": "The DFT code and BoltzTraP2 26.3.1", "known_error": "In our only tests with gaps over 1 eV in r²SCAN, on three oxides and TiCoSb, whose gaps reach 2.2 eV, it fell short of all 14 measured coefficients, typically by a third. Our checks add no k-points between the lines that a note describes, so a value can occasionally be off by several times what they show, above all where many bands cross near an edge, as in a supercell."}, "notes": ["Each mass is that of one parabolic band with as many holes and the same conductivity or Seebeck coefficient.", "The values without an axis are for grains of all orientations side by side. In so low a symmetry the axes are the conductivity's principal ones, which are found anew at each doping and temperature.", "While one sign of carrier conducts, the coefficient depends on how the relaxation time changes with energy, and not on its length. The second set of values has scattering in proportion to the density of states, which in doped crystals missed measurements by more, nearly always falling short, and sometimes had the wrong sign.", "Doping only moves the Fermi level in the static crystal's bands, which is crude at 10²¹ per cm³. Phonon drag and polarons are left out, and whether the crystal can be so doped or so heated isn't calculated.", "The remaining notes are on the crystal's structure and ground state.", "The gap in r²SCAN is typically 20 to 30% too narrow, by our tests."], "caution": "Some of these results are doubtful; see the notes after them.", "structure": {"cell": {"a": 8.309, "b": 6.901, "c": 12.346, "beta": 128.4}, "sites": [["Ca", "4e", 0.1595, 0.2296, 0.3497], ["Ca", "4e", 0.2815, 0.7693, 0.0433], ["Al", "4e", 0.2863, 0.2196, 0.6579], ["Al", "4e", 0.3059, 0.6921, 0.3106], ["H", "4e", 0.0612, 0.2137, 0.6308], ["H", "4e", 0.111, 0.7115, 0.1395], ["H", "4e", 0.1503, 0.5639, 0.3359], ["H", "4e", 0.1957, 0.6135, 0.8373], ["H", "4e", 0.2356, 0.057, 0.5381], ["H", "4e", 0.2281, 0.0979, 0.0461], ["H", "4e", 0.3842, 0.0296, 0.7875], ["H", "4e", 0.389, 0.1444, 0.3027], ["H", "4e", 0.4531, 0.6965, 0.7759], ["H", "4e", 0.4961, 0.6951, 0.4826]], "relaxed_in": "r²SCAN", "starting_structure": "a measured one from the Crystallography Open Database"}, "values": {"net_doping_per_cm3": [1e+18, 1e+19, 1e+20, 1e+21], "seebeck_coefficient_microvolt_per_K": {"300 K": [480, 285, 114, 55], "600 K": [583, 386, 203, 89], "900 K": [654, 457, 267, 114]}, "seebeck_coefficient_with_scattering_by_density_of_states_microvolt_per_K": {"300 K": [432, 238, 74, -5], "600 K": [514, 317, 130, 4], "900 K": [569, 372, 179, 30]}, "seebeck_coefficient_by_axis_microvolt_per_K": {"best conducting": {"300 K": [480, 284, 114, 54], "600 K": [582, 386, 202, 86], "900 K": [653, 456, 266, 113]}, "second": {"300 K": [479, 284, 113, 49], "600 K": [578, 381, 196, 80], "900 K": [644, 446, 256, 101]}, "third": {"300 K": [482, 287, 117, 66], "600 K": [598, 401, 221, 107], "900 K": [679, 481, 292, 135]}}, "conductivity_over_relaxation_time_1e18_per_ohm_m_s": {"300 K": [0.033, 0.33, 3.1, 21], "600 K": [0.029, 0.29, 2.8, 20], "900 K": [0.024, 0.24, 2.3, 17]}, "conductivity_over_relaxation_time_by_axis_1e18_per_ohm_m_s": {"best conducting": {"300 K": [0.044, 0.43, 4.1, 28], "600 K": [0.039, 0.39, 3.7, 26], "900 K": [0.032, 0.32, 3.1, 23]}, "second": {"300 K": [0.039, 0.39, 3.7, 22], "600 K": [0.034, 0.34, 3.2, 20], "900 K": [0.027, 0.27, 2.6, 18]}, "third": {"300 K": [0.016, 0.16, 1.5, 14], "600 K": [0.015, 0.15, 1.5, 13], "900 K": [0.014, 0.14, 1.3, 12]}}, "fermi_level_below_the_valence_band_top_eV": {"300 K": [-0.08, -0.02, 0.08, 0.28], "600 K": [-0.22, -0.1, 0.04, 0.25], "900 K": [-0.39, -0.21, -0.02, 0.23]}, "conductivity_mass_in_electron_masses": {"300 K": [0.86, 0.86, 0.9, 1.3], "600 K": [0.96, 0.97, 1.0, 1.4], "900 K": [1.2, 1.2, 1.2, 1.6]}, "seebeck_mass_in_electron_masses": {"300 K": [0.9, 0.9, 0.91, 1.8], "600 K": [1.0, 1.0, 1.1, 1.6], "900 K": [1.2, 1.2, 1.2, 1.4]}, "highest_power_factor_over_relaxation_time_1e10_W_per_m_K2_s": {"300 K": 6.4, "600 K": 16, "900 K": 24}, "doping_at_that_power_factor_per_cm3": {"300 K": 1e+21, "600 K": 7e+20, "900 K": 6e+20}, "seebeck_coefficient_at_that_power_factor_microvolt_per_K": {"300 K": 55, "600 K": 101, "900 K": 146}, "with_a_coefficient_of_at_least_100_microvolt_per_K": {"highest_power_factor_over_relaxation_time_1e10_W_per_m_K2_s": {"300 K": 4.1}, "doping_at_that_power_factor_per_cm3": {"300 K": 7e+19}, "seebeck_coefficient_at_that_power_factor_microvolt_per_K": {"300 K": 136}}, "gap_of_these_bands_eV": 2.99}, "ground_state": {"method": "r²SCAN", "program": "dft", "energy_above_hull_meV_per_atom": 0, "magnetic_order": "none"}, "notes_on_the_results": {"notes": ["The bands have a gap of 2.99 eV, against a gap of 2.99 eV without spin–orbit coupling.", "Within 0.3 eV of their top, the valence bands have maxima at the zone-boundary point k = (0.5, 0, 0) (one valley) and at the zone-boundary point k = (0.5, 0, 0) (one valley, 0.21 eV lower). Here k is in the reciprocal axes of the conventional cell. Valleys with a barrier of under 15 meV between them count as one. Where two bands cross, the interpolation can make the crossing look like a valley.", "The sums count the calculated bands' states within 1.2 eV of the band edges, with BoltzTraP2's limit on the Fermi function's argument (fd._FD_XMAX) set to 60. For the second set, our script finds the mean squared velocity at each energy in bins of 0.005 meV, on up to eight randomly shifted k-meshes.", "BoltzTraP2 interpolated the bands from 372 k-points that symmetry leaves distinct, and misses further points near the edges by about 1 meV. The crystal's lattice planes lie up to 9.7 Å apart, so each k-point near a band edge was put on a line of 12 across the zone, at right angles to those planes. As a check, the sums were repeated with lines of half as many, and with a Fourier series that is smoother from one line to the next, each time with other random shifts. That changes the given tables of Seebeck coefficients and conductivities by 1% or less, with a coefficient's size taken as at least 86 μV/K and at most 500.", "The highest power factor is sought among the dopings of 10¹⁷ to 10²¹ per cm³ that give the coefficient the carriers' own sign, and leave the Fermi level within 0.5 eV of the gap. At 300 K it is still rising at one of those limits. At 300 K its coefficient is under 100 μV/K in size, so the carriers' own conduction of heat would leave a poor thermoelectric."]}, "run_times": {"this_property": ["r²SCAN+SOC single point with band energies, 3 runs (56 atoms, 24 k-points): from 27 s (bands at 12 k-points) to 2.1 min (bands at 127 k-points) on 16 vCPUs (AMD EPYC), summing to 3.2 min.", "r²SCAN+SOC single point with band energies, 2 runs (56 atoms, 24 k-points, bands at 127 k-points): 2.1 to 2.5 min each on 16 vCPUs (Intel Xeon).", "BoltzTraP2, band interpolation and Boltzmann transport, 3 runs (56 atoms, 14 bands): from 11 s to 11 s (both of those: 372 irreducible k-points) on 4 vCPUs (Intel Xeon), summing to 33 s.", "BoltzTraP2, band interpolation and search for valleys (56 atoms, 14 bands, 124 irreducible k-points): 2 s on 4 vCPUs (AMD EPYC).", "Together these used 2.1 vCPU-hours."]}}